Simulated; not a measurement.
{"formula": "Sr2CaSb2", "space_group": "P-3m1", "property": "electronic permittivity and Born charges", "method": {"name": "HSE06 perturbation theory, with the ions held, on the structure from r²SCAN+rVV10", "program": "dft", "known_error": "In our tests of HSE06 on 19 crystals without moments, the electronic permittivity was typically 2% from the measured one, and at worst 35% too low."}, "notes": ["The indices and the reflectance, at normal incidence, hold well below the gap and above the vibrations, and the polarisability is by Clausius and Mossotti's relation. A single permittivity is a mean over directions, and the single index and the reflectance follow from the mean electronic permittivity. The principal indices are listed lowest first, and the birefringence is their spread.", "Tensors have x along a and y in the plane of a and b, and a Born tensor is that of the atom at its site's listed position, with a row for each direction of the field.", "The structure's stability wasn't tested in HSE06.", "The values leave out spin–orbit coupling.", "The remaining notes are on the crystal's structure and ground state.", "Without spin–orbit coupling, a narrow gap in r²SCAN+rVV10 of a compound of Sb, Te, Hg or Tl can be too wide as well as too narrow."], "caution": "Some of these results are doubtful; see the notes after them.", "values": {"electronic_permittivity": 8.12, "refractive_index": 2.85, "principal_refractive_indices": [2.828, 2.861, 2.861], "birefringence": 0.033, "reflectance_below_the_gap": 0.231, "electronic_polarisability_Å3_per_formula_unit": 30.5, "electronic_permittivity_tensor": [[8.19, 0, 0], [0, 8.19, 0], [0, 0, 8.0]], "born_charges_e": [{"site": "Sr", "mean": 1.96, "tensor": [[1.75, 0, 0], [0, 1.75, 0], [0, 0, 2.39]]}, {"site": "Ca", "mean": 2.24, "tensor": [[2.88, 0, 0], [0, 2.88, 0], [0, 0, 0.95]]}, {"site": "Sb", "mean": -3.08, "tensor": [[-3.19, 0, 0], [0, -3.19, 0], [0, 0, -2.87]]}]}, "structure": {"cell": {"a": 5.47, "c": 7.009}, "sites": [["Sr", "2d", "1/3", "2/3", 0.3087], ["Ca", "1a", 0, 0, 0], ["Sb", "2d", "1/3", "2/3", 0.794]], "relaxed_in": "r²SCAN+rVV10", "starting_structure": "a guess, made by putting other elements into another crystal's structure, and relaxing or resizing it with learned potentials"}, "ground_state": {"method": "r²SCAN+rVV10", "program": "dft", "energy_above_hull_meV_per_atom": 70, "magnetic_order": "none"}, "notes_on_the_results": {"notes": ["Where the gap without exact exchange is narrow or closed, as it is here, HSE06's electronic permittivity can be far off."]}, "run_times": {"this_property": ["HSE06 single point (5 atoms, 48 k-points): 16 s on 16 vCPUs (Intel Xeon).", "HSE06 DFPT permittivity and Born charges with their ground state (5 atoms, 48 k-points, 384-point k-mesh for the field's response in a reduced basis, 1,152-point k-mesh for the sum of the electric susceptibility, 18-point k-mesh for the exact exchange in that response): 9.6 min on 16 vCPUs (Intel Xeon).", "Together these used 2.6 vCPU-hours."]}}